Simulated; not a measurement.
{"formula": "ScCo2Sb", "space_group": "Fm-3m", "property": "Bader charges", "method": {"name": "r²SCAN, with Bader's analysis of the density", "program": "our DFT code", "known_error": "In our tests on over 100 crystals, our DFT code's and VASP's mean charges of an element differed by 0.01 e in the median, and by about 0.3 e at most, in perchlorates, where our DFT code's match a calculation with all the electrons."}, "notes": ["A Bader charge is not an oxidation state: in a salt it's usually smaller, and in an alloy it also counts how the atoms share the space.", "Our own script averages the atoms' charges, and gives any maximum of the density on a bond between two like atoms of a non-metal or metalloid to those atoms.", "Electrons between the atoms, as in an electride, count as an atom's unless the density has a maximum there.", "The values leave out spin–orbit coupling.", "The remaining notes are on the crystal's structure and ground state.", "r²SCAN puts the magnetic metals Cr, Fe and Co too low in energy beside many of their compounds, so one that has been made can seem unstable, most of all where that element is among its competing phases.", "r²SCAN can give a metal moments that are too large, or that the real one lacks, and can choose the wrong order."], "structure": {"cell": {"a": 6.182}, "sites": [["Sc", "4a", 0, 0, 0], ["Co", "8c", 0.25, 0.25, 0.25], ["Sb", "4b", 0.5, 0.5, 0.5]], "relaxed_in": "r²SCAN", "starting_structure": "a calculated one from the Alexandria database"}, "values": {"mean_charges_e": {"Sc": 1.44, "Co": -0.48, "Sb": -0.49}, "mean_basin_volumes_Å3": {"Sc": 9.9, "Co": 14.1, "Sb": 20.8}}, "ground_state": {"method": "r²SCAN", "program": "our DFT code", "energy_above_hull_meV_per_atom": 144, "magnetic_order": "ferromagnetic"}, "run_times": {"this_property": ["Our DFT code, r²SCAN single point with Bader charges (4 atoms, 15×15×15 k-mesh, spin-polarised): 26 s on 4 vCPUs (AMD EPYC)."]}}